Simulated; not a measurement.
{"formula": "SrBe3O4", "space_group": "P-62c", "property": "point defect", "of": {"defect": "Ga on Be's site", "site": ["Be", "4f", "1/3", "2/3", 0.5711]}, "method": {"name": "HSE06 supercell at one k-point, with the atoms held where r²SCAN left them after a search in PBEsol, and corrected for its size", "program": "VASP 6.6.1, with our DFT code for the band gap and the permittivities, and pydefect 0.10.1 for the correction"}, "notes": ["Only the nearest neighbours are listed, so longer bonds may be left out.", "The remaining notes are on the crystal's structure and ground state.", "The gap in r²SCAN is typically 20 to 30% too narrow, by our tests."], "caution": "Some of these results are doubtful; see the notes after them.", "structure": {"cell": {"a": 4.587, "c": 8.917}, "sites": [["Sr", "2c", "1/3", "2/3", 0.25], ["Be", "2a", 0, 0, 0], ["Be", "4f", "1/3", "2/3", 0.5711], ["O", "2d", "2/3", "1/3", 0.25], ["O", "6g", 0.3344, 0, 0]], "relaxed_in": "r²SCAN", "starting_structure": "a measured one from the Crystallography Open Database"}, "values": {"host_band_gap_eV": 5.72, "stable_charges": [1, -1], "transition_levels": [{"charges": "+1/-1", "above_valence_band_eV": 4.45, "below_conduction_band_eV": 1.27}]}, "ground_state": {"method": "r²SCAN", "program": "our DFT code", "energy_above_hull_meV_per_atom": 0, "magnetic_order": "none"}, "notes_on_the_results": {"notes": ["Charges from +1 to −3 were calculated, in a supercell of 112 atoms whose images lie 10.0 Å apart. There, at one mean-value k-point, away from Γ, VASP relaxed 23 defect structures with PBEsol, and then, with r²SCAN, the best at each charge that the defect held. A relaxation stops, often at its first step in the second functional, once it is predicted to gain under 4 meV more in the first or 8 meV in the second, and that gain is counted. One that runs out of steps may have up to 50 meV left. The size correction (after Kumagai and Oba) uses a static permittivity of 8.0 to 8.8 by axis. Of two sites it is on the one that is lowest at a charge of +1, by 0.69 eV in PBEsol. Its other charges were started only there, and on another site its levels may differ.", "VASP then ran HSE06 on four of the defect's structures and on the perfect cell, with the atoms held. Those are the states that were stable in r²SCAN or might become so, and the hybrid hasn't tested any other charge. The valence-band top is the perfect cell's highest level, moved by r²SCAN's step from its k-point to the true top, and the gap of 5.7 eV is HSE06's by our DFT code.", "As the Fermi level rises through the gap, the defect's charge goes from +1 to −1. (+1/−1) lies 4.45 eV above the valence-band top and 1.27 eV below the conduction-band bottom. It takes more than one electron at once (negative U), and there the charge 0 lies 0.29 eV higher.", "Counting from the valence-band top, the study from r²SCAN's energies, in the same gap, has (+1/−1) at 4.40 eV.", "At a charge of +1, it has 4 O at 1.76 to 1.82 Å, where Be had 4 O at 1.59 to 1.65 Å. At a charge of −1, it has 3 O at 1.97 to 2.09 Å, where Be had 4 O at 1.59 to 1.65 Å (of which 1 O is now 2.60 Å away), and lies 0.4 Å off the site, and one O atom has moved 1.6 Å away from the defect's site.", "HSE06 often makes so wide a gap too narrow, by a few tenths of an eV or, in the widest, by over 2 eV, so levels may lie further from one edge or both than is given, and one just inside the true gap may be missed."], "on_the_method": {"known_error": "Twenty donors' levels were 0.13 eV from measured ones on average, but the eight deeper than 0.1 eV were 0.3 off and the worst 1.2."}}, "run_times": {"this_property": ["Our DFT code, r²SCAN single point (16 atoms, 75 k-points): 10 s on 4 vCPUs (AMD EPYC).", "Our DFT code, HSE06 single point with band energies (16 atoms, 48 k-points, bands at 1 k-point): 12 s on 16 vCPUs (AMD EPYC).", "Our DFT code, r²SCAN single point with band energies (16 atoms, 196 k-points, bands at 4 k-points): 14 s on 4 vCPUs (Intel Xeon).", "Our DFT code, r²SCAN DFPT Γ-point phonons, permittivity and Born charges with their ground state (16 atoms, 75 k-points, further k-points of its own for the field's response): 21 s on 16 vCPUs (AMD EPYC).", "pydefect, finite-size charge corrections, 29 runs: 2 to 4 s each on 4 vCPUs, summing to 80 s.", "Its runs, timed or not, include those on the perfect crystal, and the semilocal search for the defect's structures."]}}